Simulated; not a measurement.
{"material": "amorphous Al₀.₈Ta₀.₂O₁.₀₃N₀.₄₄ on 4H-SiC", "family": "amorphous insulators on GaN and silicon carbide", "design": {"channel": "4H-SiC", "host": "Al", "guest": "Ta", "share": 0.2, "nitrogen": 0.3}, "what": "one periodic stack of amorphous Al₀.₈Ta₀.₂O₁.₀₃N₀.₄₄ and 4H-SiC(0001), with two interfaces", "formula": "Al36Ta9C120H24N23O54Si120", "method": "Quenched from the melt with the learned potential PET-MAD, and partly relaxed in r²SCAN with the channel's inner planes held. The barriers use this stack's line-up, HSE06 edges for the channel, and dielectric-dependent PBE0 edges for the vibrating glass. The channel is two mirrored halves, whose backs are capped with hydrogen and face each other across a gap.", "check_against_measurements": {"summary": "Barriers for holes were compared with 18 photoemission values from three groups, mostly of simple oxides on GaN. A change of insulator within one group's values was 0.63 eV off, against 1.03 eV for predicting no change, but among the metal oxides alone it was hardly better than predicting no change. Barriers for electrons failed the same check (1.6 eV off, no better than no change), and oxynitrides, the interface's own dipole and the other properties are unchecked.", "properties": {"barrier for holes": {"bar": "missed, with an error in a change of 0.63 eV, where 0.5 was allowed and predicting no change gives 1.03", "least_change_taken_as_resolved": "0.65 eV"}}, "failed": {"barrier for electrons": "an error in a change of 1.63 eV, against a bar of 0.50 and 1.60 for predicting no change"}}, "known_limit": "Against 12 measured cases on GaN and SiC, ten of this method's conduction edges were within about 0.8 eV, as often high as low. MgO's was about 3 eV too low, and that of an oxide of Al and Ti 1.5 eV too high. So a change in the barrier for electrons between insulators was no better than predicting none.", "caveats": ["By our own rule, a cell is partly crystallised if its cations' strongest Bragg peak is over half a perfect crystal's. Glassy ones have 0.15 to 0.4 of it, and some lie between.", "The hybrid's gaps of these glasses can miss those of real films by about 2 eV either way. Silica's is 9.9 eV against a measured 8.9 (Afanas'ev and Stesmans, 2000), and MgO's barriers on GaN are 2.3 eV for holes and 0.1 for electrons, against a measured 1.2 and 2.8 (Supardan and colleagues, 2019)."], "against_photoemission": "This very pair wasn't compared. In the check's Al₂O₃ on 4H-SiC, the insulator's conduction edge over the channel's valence edge is 0.82 eV below one group's measured value, and the barrier for holes is 0.71 eV above one group's measured value. Nitrogen moves the valence edge, and this design may miss by another amount.", "quench_ps": 13.8, "partly_crystallised": false, "strongest_bragg_peak_of_the_cations": 0.212, "barriers_ev": {"electrons": 0.227, "holes": 1.743}, "r2scan_gap_at_one_k_point_ev": 0.595, "largest_force_left_ev_angstrom": 0.044, "structure_from_learned_potential": {"lattice_angstrom": [[9.228, 5.328, 0.0], [-9.228, 5.328, 0.0], [0.0, 0.0, 45.129]], "sites_fractional": [["Si", 0.0008, 0.5017, 0.6082], ["Si", 0.1678, 0.838, 0.6079], ["Si", 0.0037, 0.0056, 0.6068], ["Si", 0.1667, 0.3381, 0.6066], ["Si", 0.3328, 0.6703, 0.6083], ["Si", 0.3372, 0.1754, 0.6087], ["Si", 0.5011, 0.508, 0.6066], ["Si", 0.6712, 0.8381, 0.609], ["Si", 0.4989, 0.0024, 0.6096], ["Si", 0.6679, 0.342, 0.6079], ["Si", 0.84, 0.674, 0.6073], ["Si", 0.8356, 0.1706, 0.6078], ["C", 0.168, 0.6715, 0.5941], ["C", 0.3345, 0.0048, 0.5948], ["C", 0.1702, 0.1729, 0.5932], ["C", 0.3339, 0.506, 0.5933], ["C", 0.5008, 0.8372, 0.5948], ["C", 0.5017, 0.3401, 0.5933], ["C", 0.6712, 0.6713, 0.5937], ["C", 0.8358, 0.0044, 0.5933], ["C", 0.6653, 0.1702, 0.5951], ["C", 0.836, 0.5048, 0.5936], ["C", 0.0038, 0.8381, 0.5929], ["C", 0.001, 0.3373, 0.5928], ["Si", 0.1669, 0.6675, 0.5519], ["Si", 0.3335, 0.0007, 0.5522], ["Si", 0.1673, 0.1678, 0.5516], ["Si", 0.3333, 0.5012, 0.5514], ["Si", 0.5, 0.8342, 0.5523], ["Si", 0.5002, 0.3344, 0.5516], ["Si", 0.6677, 0.6675, 0.5518], ["Si", 0.8336, 0.0007, 0.5518], ["Si", 0.666, 0.1669, 0.5524], ["Si", 0.8336, 0.5006, 0.5517], ["Si", 0.0006, 0.8339, 0.5513], ["Si", 1.0, 0.3338, 0.5515], ["C", 0.1667, 0.5, 0.5376], ["C", 0.3333, 0.8333, 0.5376], ["C", 0.1667, 1.0, 0.5376], ["C", 0.3333, 0.3333, 0.5376], ["C", 0.5, 0.6667, 0.5376], ["C", 0.5, 0.1667, 0.5376], ["C", 0.6667, 0.5, 0.5376], ["C", 0.8333, 0.8333, 0.5376], ["C", 0.6667, 1.0, 0.5376], ["C", 0.8333, 0.3333, 0.5376], ["C", 0.0, 0.6667, 0.5376], ["C", 0.0, 0.1667, 0.5376], ["Si", 0.1667, 0.5, 0.4957], ["Si", 0.3333, 0.8333, 0.4957], ["Si", 0.1667, 1.0, 0.4957], ["Si", 0.3333, 0.3333, 0.4957], ["Si", 0.5, 0.6667, 0.4957], ["Si", 0.5, 0.1667, 0.4957], ["Si", 0.6667, 0.5, 0.4957], ["Si", 0.8333, 0.8333, 0.4957], ["Si", 0.6667, 1.0, 0.4957], ["Si", 0.8333, 0.3333, 0.4957], ["Si", 0.0, 0.6667, 0.4957], ["Si", 0.0, 0.1667, 0.4957], ["C", 0.1667, 0.6667, 0.4817], ["C", 0.3333, 0.0, 0.4817], ["C", 0.1667, 0.1667, 0.4817], ["C", 0.3333, 0.5, 0.4817], ["C", 0.5, 0.8333, 0.4817], ["C", 0.5, 0.3333, 0.4817], ["C", 0.6667, 0.6667, 0.4817], ["C", 0.8333, 0.0, 0.4817], ["C", 0.6667, 0.1667, 0.4817], ["C", 0.8333, 0.5, 0.4817], ["C", 0.0, 0.8333, 0.4817], ["C", 0.0, 0.3333, 0.4817], ["Si", 0.1667, 0.6667, 0.4399], ["Si", 0.3333, 0.0, 0.4399], ["Si", 0.1667, 0.1667, 0.4399], ["Si", 0.3333, 0.5, 0.4399], ["Si", 0.5, 0.8333, 0.4399], ["Si", 0.5, 0.3333, 0.4399], ["Si", 0.6667, 0.6667, 0.4399], ["Si", 0.8333, 0.0, 0.4399], ["Si", 0.6667, 0.1667, 0.4399], ["Si", 0.8333, 0.5, 0.4399], ["Si", 0.0, 0.8333, 0.4399], ["Si", 0.0, 0.3333, 0.4399], ["C", 1.0, 0.5, 0.426], ["C", 0.1667, 0.8333, 0.426], ["C", 0.0, 0.0, 0.426], ["C", 0.1667, 0.3333, 0.426], ["C", 0.3333, 0.6667, 0.426], ["C", 0.3333, 0.1667, 0.426], ["C", 0.5, 0.5, 0.426], ["C", 0.6667, 0.8333, 0.426], ["C", 0.5, 1.0, 0.426], ["C", 0.6667, 0.3333, 0.426], ["C", 0.8333, 0.6667, 0.426], ["C", 0.8333, 0.1667, 0.426], ["Si", 1.0, 0.5, 0.3841], ["Si", 0.1667, 0.8333, 0.3841], ["Si", 0.0, 0.0, 0.3841], ["Si", 0.1667, 0.3333, 0.3841], ["Si", 0.3333, 0.6667, 0.3841], ["Si", 0.3333, 0.1667, 0.3841], ["Si", 0.5, 0.5, 0.3841], ["Si", 0.6667, 0.8333, 0.3841], ["Si", 0.5, 1.0, 0.3841], ["Si", 0.6667, 0.3333, 0.3841], ["Si", 0.8333, 0.6667, 0.3841], ["Si", 0.8333, 0.1667, 0.3841], ["C", 0.1667, 0.6667, 0.3701], ["C", 0.3333, 0.0, 0.3701], ["C", 0.1667, 0.1667, 0.3701], ["C", 0.3333, 0.5, 0.3701], ["C", 0.5, 0.8333, 0.3701], ["C", 0.5, 0.3333, 0.3701], ["C", 0.6667, 0.6667, 0.3701], ["C", 0.8333, 0.0, 0.3701], ["C", 0.6667, 0.1667, 0.3701], ["C", 0.8333, 0.5, 0.3701], ["C", 0.0, 0.8333, 0.3701], ["C", 0.0, 0.3333, 0.3701], ["H", 0.1667, 0.6667, 0.3464], ["H", 0.3333, 0.0, 0.3464], ["H", 0.1667, 0.1667, 0.3464], ["H", 0.3333, 0.5, 0.3464], ["H", 0.5, 0.8333, 0.3464], ["H", 0.5, 0.3333, 0.3464], ["H", 0.6667, 0.6667, 0.3464], ["H", 0.8333, 0.0, 0.3464], ["H", 0.6667, 0.1667, 0.3464], ["H", 0.8333, 0.5, 0.3464], ["H", 0.0, 0.8333, 0.3464], ["H", 0.0, 0.3333, 0.3464], ["Si", 0.9987, 0.499, 0.9998], ["Si", 0.1679, 0.8342, 0.0011], ["Si", 0.9995, 0.9984, 0.0006], ["Si", 0.1641, 0.3313, 0.9984], ["Si", 0.3294, 0.6655, 0.9984], ["Si", 0.3325, 0.1668, 0.9997], ["Si", 0.496, 0.4981, 0.0006], ["Si", 0.6675, 0.8357, 0.0009], ["Si", 0.501, 0.0018, 0.0006], ["Si", 0.6641, 0.3353, 0.9995], ["Si", 0.8319, 0.6686, 0.0008], ["Si", 0.8346, 0.1653, 0.0027], ["C", 0.1644, 0.6642, 0.0138], ["C", 0.3355, 0.0021, 0.0144], ["C", 0.1646, 0.1667, 0.0136], ["C", 0.3295, 0.499, 0.0129], ["C", 0.4982, 0.8327, 0.0133], ["C", 0.4989, 0.3342, 0.0145], ["C", 0.6632, 0.6662, 0.0138], ["C", 0.8338, 0.9985, 0.0152], ["C", 0.6668, 0.1683, 0.0137], ["C", 0.8331, 0.5009, 0.013], ["C", 0.9996, 0.8332, 0.0143], ["C", 0.0013, 0.3343, 0.0141], ["Si", 0.1663, 0.6659, 0.0556], ["Si", 0.3341, 0.0007, 0.0559], ["Si", 0.1664, 0.1671, 0.0555], ["Si", 0.3322, 0.4995, 0.0554], ["Si", 0.4992, 0.8329, 0.0556], ["Si", 0.4997, 0.3334, 0.0559], ["Si", 0.6658, 0.6664, 0.0559], ["Si", 0.8336, 0.9996, 0.0565], ["Si", 0.666, 0.1669, 0.0559], ["Si", 0.8335, 0.5003, 0.0555], ["Si", 0.0001, 0.8335, 0.056], ["Si", 0.0012, 0.334, 0.0559], ["C", 0.1667, 0.5, 0.0696], ["C", 0.3333, 0.8333, 0.0696], ["C", 0.1667, 1.0, 0.0696], ["C", 0.3333, 0.3333, 0.0696], ["C", 0.5, 0.6667, 0.0696], ["C", 0.5, 0.1667, 0.0696], ["C", 0.6667, 0.5, 0.0696], ["C", 0.8333, 0.8333, 0.0696], ["C", 0.6667, 1.0, 0.0696], ["C", 0.8333, 0.3333, 0.0696], ["C", 0.0, 0.6667, 0.0696], ["C", 0.0, 0.1667, 0.0696], ["Si", 0.1667, 0.5, 0.1116], ["Si", 0.3333, 0.8333, 0.1116], ["Si", 0.1667, 1.0, 0.1116], ["Si", 0.3333, 0.3333, 0.1116], ["Si", 0.5, 0.6667, 0.1116], ["Si", 0.5, 0.1667, 0.1116], ["Si", 0.6667, 0.5, 0.1116], ["Si", 0.8333, 0.8333, 0.1116], ["Si", 0.6667, 1.0, 0.1116], ["Si", 0.8333, 0.3333, 0.1116], ["Si", 0.0, 0.6667, 0.1116], ["Si", 0.0, 0.1667, 0.1116], ["C", 0.1667, 0.6667, 0.1256], ["C", 0.3333, 0.0, 0.1256], ["C", 0.1667, 0.1667, 0.1256], ["C", 0.3333, 0.5, 0.1256], ["C", 0.5, 0.8333, 0.1256], ["C", 0.5, 0.3333, 0.1256], ["C", 0.6667, 0.6667, 0.1256], ["C", 0.8333, 0.0, 0.1256], ["C", 0.6667, 0.1667, 0.1256], ["C", 0.8333, 0.5, 0.1256], ["C", 0.0, 0.8333, 0.1256], ["C", 0.0, 0.3333, 0.1256], ["Si", 0.1667, 0.6667, 0.1674], ["Si", 0.3333, 0.0, 0.1674], ["Si", 0.1667, 0.1667, 0.1674], ["Si", 0.3333, 0.5, 0.1674], ["Si", 0.5, 0.8333, 0.1674], ["Si", 0.5, 0.3333, 0.1674], ["Si", 0.6667, 0.6667, 0.1674], ["Si", 0.8333, 0.0, 0.1674], ["Si", 0.6667, 0.1667, 0.1674], ["Si", 0.8333, 0.5, 0.1674], ["Si", 0.0, 0.8333, 0.1674], ["Si", 0.0, 0.3333, 0.1674], ["C", 1.0, 0.5, 0.1812], ["C", 0.1667, 0.8333, 0.1812], ["C", 0.0, 0.0, 0.1812], ["C", 0.1667, 0.3333, 0.1812], ["C", 0.3333, 0.6667, 0.1812], ["C", 0.3333, 0.1667, 0.1812], ["C", 0.5, 0.5, 0.1812], ["C", 0.6667, 0.8333, 0.1812], ["C", 0.5, 1.0, 0.1812], ["C", 0.6667, 0.3333, 0.1812], ["C", 0.8333, 0.6667, 0.1812], ["C", 0.8333, 0.1667, 0.1812], ["Si", 1.0, 0.5, 0.2232], ["Si", 0.1667, 0.8333, 0.2232], ["Si", 0.0, 0.0, 0.2232], ["Si", 0.1667, 0.3333, 0.2232], ["Si", 0.3333, 0.6667, 0.2232], ["Si", 0.3333, 0.1667, 0.2232], ["Si", 0.5, 0.5, 0.2232], ["Si", 0.6667, 0.8333, 0.2232], ["Si", 0.5, 1.0, 0.2232], ["Si", 0.6667, 0.3333, 0.2232], ["Si", 0.8333, 0.6667, 0.2232], ["Si", 0.8333, 0.1667, 0.2232], ["C", 0.1667, 0.6667, 0.2371], ["C", 0.3333, 0.0, 0.2371], ["C", 0.1667, 0.1667, 0.2371], ["C", 0.3333, 0.5, 0.2371], ["C", 0.5, 0.8333, 0.2371], ["C", 0.5, 0.3333, 0.2371], ["C", 0.6667, 0.6667, 0.2371], ["C", 0.8333, 0.0, 0.2371], ["C", 0.6667, 0.1667, 0.2371], ["C", 0.8333, 0.5, 0.2371], ["C", 0.0, 0.8333, 0.2371], ["C", 0.0, 0.3333, 0.2371], ["H", 0.1667, 0.6667, 0.2609], ["H", 0.3333, 0.0, 0.2609], ["H", 0.1667, 0.1667, 0.2609], ["H", 0.3333, 0.5, 0.2609], ["H", 0.5, 0.8333, 0.2609], ["H", 0.5, 0.3333, 0.2609], ["H", 0.6667, 0.6667, 0.2609], ["H", 0.8333, 0.0, 0.2609], ["H", 0.6667, 0.1667, 0.2609], ["H", 0.8333, 0.5, 0.2609], ["H", 0.0, 0.8333, 0.2609], ["H", 0.0, 0.3333, 0.2609], ["O", 0.4785, 0.0703, 0.8628], ["O", 0.6788, 0.5344, 0.6836], ["O", 0.9101, 0.1241, 0.8561], ["Al", 0.8294, 0.778, 0.7314], ["Al", 0.8604, 0.2314, 0.8783], ["Al", 0.6497, 0.9459, 0.7721], ["N", 0.0058, 0.3718, 0.751], ["N", 0.6995, 0.8072, 0.753], ["Al", 0.8065, 0.2961, 0.7643], ["O", 0.0109, 0.6708, 0.6904], ["N", 0.2696, 0.8767, 0.9034], ["O", 0.5866, 0.4032, 0.8521], ["Al", 0.7054, 0.4953, 0.7707], ["Al", 0.5236, 0.7357, 0.7325], ["N", 0.7891, 0.2703, 0.8447], ["N", 0.1936, 0.8384, 0.9645], ["N", 0.8692, 0.8521, 0.6947], ["Al", 0.028, 0.8712, 0.8287], ["Ta", 0.1156, 0.9088, 0.8901], ["N", 0.3312, 0.1757, 0.9624], ["O", 0.0533, 0.2645, 0.8063], ["O", 0.8285, 0.9826, 0.9168], ["O", 0.1703, 0.8485, 0.8517], ["N", 0.4673, 0.3482, 0.9087], ["Al", 0.37, 0.5461, 0.6719], ["O", 0.1943, 0.5393, 0.6935], ["O", 0.9114, 0.8825, 0.7991], ["Al", 0.973, 0.3162, 0.6663], ["Al", 0.3453, 0.8842, 0.8657], ["Al", 0.3399, 0.1344, 0.7885], ["O", 0.4902, 0.5126, 0.6432], ["O", 0.0247, 0.0044, 0.6423], ["O", 0.5083, 0.2129, 0.6937], ["Ta", 0.6933, 0.0285, 0.9335], ["N", 0.3292, 0.6618, 0.9597], ["O", 0.9913, 0.4761, 0.9626], ["Al", 0.1504, 0.6573, 0.6656], ["Al", 0.3575, 0.0449, 0.6699], ["Al", 0.6958, 0.5945, 0.8389], ["N", 0.563, 0.634, 0.8594], ["O", 0.6495, 0.3395, 0.9638], ["O", 0.7847, 0.4098, 0.788], ["Al", 0.5156, 0.7226, 0.8908], ["Ta", 0.332, 0.8372, 0.9415], ["Al", 0.2311, 0.3491, 0.8188], ["N", 0.3523, 0.0762, 0.7512], ["N", 0.6379, 0.5787, 0.7986], ["N", 0.3501, 0.1893, 0.6466], ["O", 0.1721, 0.9904, 0.8007], ["Ta", 0.1833, 0.5222, 0.736], ["N", 0.0321, 0.0912, 0.7477], ["N", 0.6708, 0.834, 0.6457], ["O", 0.3284, 0.2958, 0.7954], ["Al", 0.1988, 0.2142, 0.6675], ["Ta", 0.8092, 0.8055, 0.9353], ["O", 0.5272, 0.3951, 0.7539], ["O", 0.0665, 0.0047, 0.858], ["Al", 0.8719, 0.1849, 0.8214], ["O", 0.8437, 0.1812, 0.6432], ["N", 0.1587, 0.3276, 0.9569], ["O", 0.8787, 0.7091, 0.8431], ["O", 0.3289, 0.9005, 0.6957], ["Ta", 0.432, 0.4296, 0.8776], ["Al", 0.0729, 0.1607, 0.8758], ["O", 0.8132, 0.6, 0.7407], ["Al", 0.4481, 0.4757, 0.7793], ["Al", 0.0116, 0.8631, 0.667], ["Al", 0.5114, 0.3733, 0.6672], ["Al", 0.6932, 0.716, 0.6736], ["O", 0.0347, 0.2953, 0.8986], ["O", 0.021, 0.8375, 0.744], ["O", 0.352, 0.5343, 0.8113], ["O", 0.0389, 0.2101, 0.6883], ["O", 0.0045, 0.9993, 0.9636], ["O", 0.4156, 0.7686, 0.8588], ["Al", 0.4781, 0.6956, 0.8303], ["Al", 0.0078, 0.0512, 0.7076], ["O", 0.1405, 0.0965, 0.9078], ["Ta", 0.3274, 0.8939, 0.7371], ["O", 0.8219, 0.6845, 0.9649], ["O", 0.1656, 0.8331, 0.6463], ["O", 0.512, 0.9954, 0.9626], ["O", 0.5027, 0.1682, 0.8053], ["Al", 0.4977, 0.2398, 0.7335], ["N", 0.518, 0.7077, 0.693], ["N", 0.1648, 0.6861, 0.7454], ["O", 0.6443, 0.6966, 0.9152], ["O", 0.6885, 0.8561, 0.9646], ["O", 0.6549, 0.0338, 0.6963], ["O", 0.6687, 0.3699, 0.6441], ["O", 0.6106, 0.8348, 0.807], ["O", 0.4791, 0.4849, 0.9632], ["Al", 0.9982, 0.6732, 0.7296], ["O", 0.8634, 0.6887, 0.6443], ["O", 0.1647, 0.3399, 0.6432], ["N", 0.4832, 0.8741, 0.7506], ["O", 0.3684, 0.544, 0.9045], ["O", 0.6696, 0.2462, 0.7377], ["Al", 0.1643, 0.1475, 0.9463], ["O", 0.528, 0.8709, 0.9129], ["Al", 0.5775, 0.8957, 0.6706], ["Al", 0.0501, 0.9661, 0.7708], ["Al", 0.8339, 0.5082, 0.6672], ["Ta", 0.5966, 0.2333, 0.8407], ["O", 0.3142, 0.6583, 0.6458], ["Al", 0.7271, 0.7716, 0.7912], ["Ta", 0.9647, 0.3167, 0.9396], ["O", 0.3519, 0.3751, 0.6866], ["O", 0.2403, 0.3063, 0.8574], ["O", 0.3728, 0.5546, 0.7514], ["O", 0.1596, 0.0383, 0.6889], ["O", 0.4834, 0.99, 0.6471], ["O", 0.9492, 0.7875, 0.9106], ["Al", 0.4956, 0.3265, 0.9469], ["Al", 0.6826, 0.204, 0.6993], ["N", 0.8402, 0.162, 0.965], ["Al", 0.3395, 0.5078, 0.9437], ["Al", 0.9873, 0.2041, 0.7675], ["N", 0.9993, 0.5003, 0.6462], ["N", 0.7706, 0.2094, 0.9138], ["O", 0.8437, 0.3563, 0.6887], ["N", 0.7934, 0.1289, 0.7832]]}, "structure_after_r2scan": {"lattice_angstrom": [[9.228, 5.328, 0.0], [-9.228, 5.328, 0.0], [0.0, 0.0, 45.129]], "sites_fractional": [["Si", 0.9988, 0.4981, 0.6076], ["Si", 0.1664, 0.8346, 0.6073], ["Si", 0.0028, 0.0033, 0.6064], ["Si", 0.1657, 0.3349, 0.6061], ["Si", 0.3315, 0.6668, 0.6078], ["Si", 0.3362, 0.1714, 0.6081], ["Si", 0.4999, 0.5042, 0.6061], ["Si", 0.6696, 0.8346, 0.6086], ["Si", 0.498, 0.9987, 0.609], ["Si", 0.6668, 0.3385, 0.6073], ["Si", 0.8378, 0.6709, 0.6068], ["Si", 0.835, 0.1678, 0.6075], ["C", 0.1666, 0.6684, 0.5939], ["C", 0.3334, 0.0014, 0.5945], ["C", 0.1693, 0.1702, 0.593], ["C", 0.3329, 0.5029, 0.5931], ["C", 0.4997, 0.834, 0.5945], ["C", 0.5006, 0.3368, 0.593], ["C", 0.6695, 0.6681, 0.5934], ["C", 0.8347, 0.0015, 0.5933], ["C", 0.6648, 0.1675, 0.595], ["C", 0.8346, 0.5023, 0.5933], ["C", 0.0024, 0.8356, 0.5928], ["C", 0.0003, 0.3346, 0.5925], ["Si", 0.1667, 0.6671, 0.5518], ["Si", 0.3333, 0.0001, 0.552], ["Si", 0.1671, 0.1674, 0.5515], ["Si", 0.3331, 0.5007, 0.5514], ["Si", 0.4998, 0.8336, 0.5522], ["Si", 0.5, 0.3338, 0.5515], ["Si", 0.6675, 0.6669, 0.5517], ["Si", 0.8335, 0.0002, 0.5518], ["Si", 0.6659, 0.1663, 0.5523], ["Si", 0.8334, 0.5003, 0.5516], ["Si", 0.0004, 0.8335, 0.5513], ["Si", 0.9999, 0.3333, 0.5513], ["C", 0.1667, 0.5, 0.5376], ["C", 0.3333, 0.8333, 0.5376], ["C", 0.1667, 1.0, 0.5376], ["C", 0.3333, 0.3333, 0.5376], ["C", 0.5, 0.6667, 0.5376], ["C", 0.5, 0.1667, 0.5376], ["C", 0.6667, 0.5, 0.5376], ["C", 0.8333, 0.8333, 0.5376], ["C", 0.6667, 1.0, 0.5376], ["C", 0.8333, 0.3333, 0.5376], ["C", 0.0, 0.6667, 0.5376], ["C", 0.0, 0.1667, 0.5376], ["Si", 0.1667, 0.5, 0.4957], ["Si", 0.3333, 0.8333, 0.4957], ["Si", 0.1667, 1.0, 0.4957], ["Si", 0.3333, 0.3333, 0.4957], ["Si", 0.5, 0.6667, 0.4957], ["Si", 0.5, 0.1667, 0.4957], ["Si", 0.6667, 0.5, 0.4957], ["Si", 0.8333, 0.8333, 0.4957], ["Si", 0.6667, 1.0, 0.4957], ["Si", 0.8333, 0.3333, 0.4957], ["Si", 0.0, 0.6667, 0.4957], ["Si", 0.0, 0.1667, 0.4957], ["C", 0.1667, 0.6667, 0.4817], ["C", 0.3333, 0.0, 0.4817], ["C", 0.1667, 0.1667, 0.4817], ["C", 0.3333, 0.5, 0.4817], ["C", 0.5, 0.8333, 0.4817], ["C", 0.5, 0.3333, 0.4817], ["C", 0.6667, 0.6667, 0.4817], ["C", 0.8333, 0.0, 0.4817], ["C", 0.6667, 0.1667, 0.4817], ["C", 0.8333, 0.5, 0.4817], ["C", 0.0, 0.8333, 0.4817], ["C", 0.0, 0.3333, 0.4817], ["Si", 0.1667, 0.6667, 0.4399], ["Si", 0.3333, 0.0, 0.4399], ["Si", 0.1667, 0.1667, 0.4399], ["Si", 0.3333, 0.5, 0.4399], ["Si", 0.5, 0.8333, 0.4399], ["Si", 0.5, 0.3333, 0.4399], ["Si", 0.6667, 0.6667, 0.4399], ["Si", 0.8333, 0.0, 0.4399], ["Si", 0.6667, 0.1667, 0.4399], ["Si", 0.8333, 0.5, 0.4399], ["Si", 0.0, 0.8333, 0.4399], ["Si", 0.0, 0.3333, 0.4399], ["C", 1.0, 0.5, 0.426], ["C", 0.1667, 0.8333, 0.426], ["C", 0.0, 0.0, 0.426], ["C", 0.1667, 0.3333, 0.426], ["C", 0.3333, 0.6667, 0.426], ["C", 0.3333, 0.1667, 0.426], ["C", 0.5, 0.5, 0.426], ["C", 0.6667, 0.8333, 0.426], ["C", 0.5, 1.0, 0.426], ["C", 0.6667, 0.3333, 0.426], ["C", 0.8333, 0.6667, 0.426], ["C", 0.8333, 0.1667, 0.426], ["Si", 1.0, 0.5, 0.3841], ["Si", 0.1667, 0.8333, 0.3841], ["Si", 0.0, 0.0, 0.3841], ["Si", 0.1667, 0.3333, 0.3841], ["Si", 0.3333, 0.6667, 0.3841], ["Si", 0.3333, 0.1667, 0.3841], ["Si", 0.5, 0.5, 0.3841], ["Si", 0.6667, 0.8333, 0.3841], ["Si", 0.5, 1.0, 0.3841], ["Si", 0.6667, 0.3333, 0.3841], ["Si", 0.8333, 0.6667, 0.3841], ["Si", 0.8333, 0.1667, 0.3841], ["C", 0.1667, 0.6667, 0.3701], ["C", 0.3333, 0.0, 0.3701], ["C", 0.1667, 0.1667, 0.3701], ["C", 0.3333, 0.5, 0.3701], ["C", 0.5, 0.8333, 0.3701], ["C", 0.5, 0.3333, 0.3701], ["C", 0.6667, 0.6667, 0.3701], ["C", 0.8333, 0.0, 0.3701], ["C", 0.6667, 0.1667, 0.3701], ["C", 0.8333, 0.5, 0.3701], ["C", 0.0, 0.8333, 0.3701], ["C", 0.0, 0.3333, 0.3701], ["H", 0.1667, 0.6667, 0.3464], ["H", 0.3333, 0.0, 0.3464], ["H", 0.1667, 0.1667, 0.3464], ["H", 0.3333, 0.5, 0.3464], ["H", 0.5, 0.8333, 0.3464], ["H", 0.5, 0.3333, 0.3464], ["H", 0.6667, 0.6667, 0.3464], ["H", 0.8333, 0.0, 0.3464], ["H", 0.6667, 0.1667, 0.3464], ["H", 0.8333, 0.5, 0.3464], ["H", 0.0, 0.8333, 0.3464], ["H", 0.0, 0.3333, 0.3464], ["Si", 0.9972, 0.4959, 0.9994], ["Si", 0.1677, 0.8315, 0.0004], ["Si", 0.9985, 0.9952, 0.0005], ["Si", 0.1633, 0.3284, 0.9982], ["Si", 0.3293, 0.6627, 0.9983], ["Si", 0.3323, 0.164, 0.9994], ["Si", 0.4962, 0.4956, 0.0002], ["Si", 0.6675, 0.8333, 0.0007], ["Si", 0.5009, 0.9992, 0.0004], ["Si", 0.6635, 0.3325, 0.9994], ["Si", 0.8312, 0.6655, 0.0007], ["Si", 0.8339, 0.1631, 0.0025], ["C", 0.1636, 0.6616, 0.0134], ["C", 0.335, 0.9995, 0.0141], ["C", 0.1641, 0.164, 0.0134], ["C", 0.3297, 0.4964, 0.0127], ["C", 0.4981, 0.8306, 0.0131], ["C", 0.4985, 0.3319, 0.0144], ["C", 0.6629, 0.6639, 0.0137], ["C", 0.8334, 0.9965, 0.015], ["C", 0.6663, 0.166, 0.0136], ["C", 0.8324, 0.4983, 0.0129], ["C", 0.9994, 0.8305, 0.014], ["C", 0.0007, 0.3322, 0.0139], ["Si", 0.166, 0.6654, 0.0554], ["Si", 0.334, 0.0002, 0.0557], ["Si", 0.1661, 0.1666, 0.0555], ["Si", 0.3321, 0.499, 0.0553], ["Si", 0.4992, 0.8325, 0.0555], ["Si", 0.4996, 0.333, 0.0558], ["Si", 0.6656, 0.6659, 0.0558], ["Si", 0.8336, 0.9992, 0.0564], ["Si", 0.6659, 0.1665, 0.0558], ["Si", 0.8334, 0.4998, 0.0554], ["Si", 0.0001, 0.8329, 0.0558], ["Si", 0.0011, 0.3336, 0.0559], ["C", 0.1667, 0.5, 0.0696], ["C", 0.3333, 0.8333, 0.0696], ["C", 0.1667, 1.0, 0.0696], ["C", 0.3333, 0.3333, 0.0696], ["C", 0.5, 0.6667, 0.0696], ["C", 0.5, 0.1667, 0.0696], ["C", 0.6667, 0.5, 0.0696], ["C", 0.8333, 0.8333, 0.0696], ["C", 0.6667, 1.0, 0.0696], ["C", 0.8333, 0.3333, 0.0696], ["C", 0.0, 0.6667, 0.0696], ["C", 0.0, 0.1667, 0.0696], ["Si", 0.1667, 0.5, 0.1116], ["Si", 0.3333, 0.8333, 0.1116], ["Si", 0.1667, 1.0, 0.1116], ["Si", 0.3333, 0.3333, 0.1116], ["Si", 0.5, 0.6667, 0.1116], ["Si", 0.5, 0.1667, 0.1116], ["Si", 0.6667, 0.5, 0.1116], ["Si", 0.8333, 0.8333, 0.1116], ["Si", 0.6667, 1.0, 0.1116], ["Si", 0.8333, 0.3333, 0.1116], ["Si", 0.0, 0.6667, 0.1116], ["Si", 0.0, 0.1667, 0.1116], ["C", 0.1667, 0.6667, 0.1256], ["C", 0.3333, 0.0, 0.1256], ["C", 0.1667, 0.1667, 0.1256], ["C", 0.3333, 0.5, 0.1256], ["C", 0.5, 0.8333, 0.1256], ["C", 0.5, 0.3333, 0.1256], ["C", 0.6667, 0.6667, 0.1256], ["C", 0.8333, 0.0, 0.1256], ["C", 0.6667, 0.1667, 0.1256], ["C", 0.8333, 0.5, 0.1256], ["C", 0.0, 0.8333, 0.1256], ["C", 0.0, 0.3333, 0.1256], ["Si", 0.1667, 0.6667, 0.1674], ["Si", 0.3333, 0.0, 0.1674], ["Si", 0.1667, 0.1667, 0.1674], ["Si", 0.3333, 0.5, 0.1674], ["Si", 0.5, 0.8333, 0.1674], ["Si", 0.5, 0.3333, 0.1674], ["Si", 0.6667, 0.6667, 0.1674], ["Si", 0.8333, 0.0, 0.1674], ["Si", 0.6667, 0.1667, 0.1674], ["Si", 0.8333, 0.5, 0.1674], ["Si", 0.0, 0.8333, 0.1674], ["Si", 0.0, 0.3333, 0.1674], ["C", 1.0, 0.5, 0.1812], ["C", 0.1667, 0.8333, 0.1812], ["C", 0.0, 0.0, 0.1812], ["C", 0.1667, 0.3333, 0.1812], ["C", 0.3333, 0.6667, 0.1812], ["C", 0.3333, 0.1667, 0.1812], ["C", 0.5, 0.5, 0.1812], ["C", 0.6667, 0.8333, 0.1812], ["C", 0.5, 1.0, 0.1812], ["C", 0.6667, 0.3333, 0.1812], ["C", 0.8333, 0.6667, 0.1812], ["C", 0.8333, 0.1667, 0.1812], ["Si", 1.0, 0.5, 0.2232], ["Si", 0.1667, 0.8333, 0.2232], ["Si", 0.0, 0.0, 0.2232], ["Si", 0.1667, 0.3333, 0.2232], ["Si", 0.3333, 0.6667, 0.2232], ["Si", 0.3333, 0.1667, 0.2232], ["Si", 0.5, 0.5, 0.2232], ["Si", 0.6667, 0.8333, 0.2232], ["Si", 0.5, 1.0, 0.2232], ["Si", 0.6667, 0.3333, 0.2232], ["Si", 0.8333, 0.6667, 0.2232], ["Si", 0.8333, 0.1667, 0.2232], ["C", 0.1667, 0.6667, 0.2371], ["C", 0.3333, 0.0, 0.2371], ["C", 0.1667, 0.1667, 0.2371], ["C", 0.3333, 0.5, 0.2371], ["C", 0.5, 0.8333, 0.2371], ["C", 0.5, 0.3333, 0.2371], ["C", 0.6667, 0.6667, 0.2371], ["C", 0.8333, 0.0, 0.2371], ["C", 0.6667, 0.1667, 0.2371], ["C", 0.8333, 0.5, 0.2371], ["C", 0.0, 0.8333, 0.2371], ["C", 0.0, 0.3333, 0.2371], ["H", 0.1667, 0.6667, 0.2609], ["H", 0.3333, 0.0, 0.2609], ["H", 0.1667, 0.1667, 0.2609], ["H", 0.3333, 0.5, 0.2609], ["H", 0.5, 0.8333, 0.2609], ["H", 0.5, 0.3333, 0.2609], ["H", 0.6667, 0.6667, 0.2609], ["H", 0.8333, 0.0, 0.2609], ["H", 0.6667, 0.1667, 0.2609], ["H", 0.8333, 0.5, 0.2609], ["H", 0.0, 0.8333, 0.2609], ["H", 0.0, 0.3333, 0.2609], ["O", 0.4778, 0.0597, 0.8617], ["O", 0.676, 0.5258, 0.6832], ["O", 0.909, 0.111, 0.8559], ["Al", 0.8236, 0.7617, 0.7304], ["Al", 0.8586, 0.2191, 0.8776], ["Al", 0.6443, 0.93, 0.7713], ["N", 0.9974, 0.3574, 0.7502], ["N", 0.6944, 0.7919, 0.7522], ["Al", 0.7996, 0.2799, 0.7644], ["O", 0.0071, 0.6591, 0.69], ["N", 0.2711, 0.8639, 0.9028], ["O", 0.5795, 0.3878, 0.8508], ["Al", 0.6989, 0.4789, 0.7702], ["Al", 0.5171, 0.7186, 0.7318], ["N", 0.7862, 0.2535, 0.8437], ["N", 0.1942, 0.8353, 0.9635], ["N", 0.8675, 0.8427, 0.6942], ["Al", 0.0246, 0.8566, 0.8287], ["Ta", 0.1196, 0.904, 0.8909], ["N", 0.3308, 0.1716, 0.9621], ["O", 0.0503, 0.2505, 0.8059], ["O", 0.831, 0.9791, 0.9169], ["O", 0.1696, 0.8385, 0.8522], ["N", 0.4665, 0.3367, 0.9081], ["Al", 0.3649, 0.5337, 0.6708], ["O", 0.1845, 0.5223, 0.6926], ["O", 0.9068, 0.8698, 0.799], ["Al", 0.9746, 0.3111, 0.6659], ["Al", 0.3452, 0.8731, 0.8652], ["Al", 0.3345, 0.1161, 0.7878], ["O", 0.4876, 0.504, 0.6428], ["O", 0.0265, 0.0029, 0.642], ["O", 0.5061, 0.202, 0.6931], ["Ta", 0.6923, 0.0217, 0.9334], ["N", 0.33, 0.6569, 0.9595], ["O", 0.9894, 0.4717, 0.9621], ["Al", 0.1463, 0.6481, 0.665], ["Al", 0.3535, 0.0347, 0.6688], ["Al", 0.6917, 0.5793, 0.8381], ["N", 0.562, 0.6215, 0.859], ["O", 0.6493, 0.3346, 0.9636], ["O", 0.7693, 0.3872, 0.7887], ["Al", 0.5166, 0.7125, 0.8904], ["Ta", 0.333, 0.8306, 0.9415], ["Al", 0.2272, 0.3316, 0.8188], ["N", 0.3477, 0.0615, 0.7502], ["N", 0.632, 0.5637, 0.7979], ["N", 0.348, 0.182, 0.6462], ["O", 0.1673, 0.9711, 0.8001], ["Ta", 0.1766, 0.5039, 0.7351], ["N", 0.0343, 0.0816, 0.7474], ["N", 0.6661, 0.8246, 0.6453], ["O", 0.3238, 0.2778, 0.7953], ["Al", 0.1944, 0.203, 0.6667], ["Ta", 0.8117, 0.8007, 0.9353], ["O", 0.5212, 0.3798, 0.7534], ["O", 0.0634, 0.9902, 0.8583], ["Al", 0.8686, 0.1668, 0.8208], ["O", 0.8451, 0.1769, 0.6428], ["N", 0.1578, 0.3223, 0.9567], ["O", 0.8752, 0.6914, 0.8418], ["O", 0.3253, 0.8882, 0.695], ["Ta", 0.4303, 0.4175, 0.8773], ["Al", 0.0703, 0.1479, 0.876], ["O", 0.8093, 0.5837, 0.7405], ["Al", 0.4417, 0.4591, 0.7789], ["Al", 0.0091, 0.8567, 0.666], ["Al", 0.5083, 0.3642, 0.6665], ["Al", 0.692, 0.7068, 0.6725], ["O", 0.0315, 0.2842, 0.8983], ["O", 0.0151, 0.8216, 0.7439], ["O", 0.3482, 0.5167, 0.8114], ["O", 0.0364, 0.1989, 0.6879], ["O", 0.0035, 0.9944, 0.9634], ["O", 0.415, 0.757, 0.8583], ["Al", 0.4746, 0.68, 0.83], ["Al", 0.0067, 0.0406, 0.7074], ["O", 0.1412, 0.09, 0.9081], ["Ta", 0.3231, 0.8795, 0.7362], ["O", 0.8214, 0.6776, 0.9647], ["O", 0.1622, 0.8281, 0.6459], ["O", 0.512, 0.9911, 0.9622], ["O", 0.4962, 0.1459, 0.8044], ["Al", 0.4933, 0.2261, 0.7327], ["N", 0.5116, 0.696, 0.6921], ["N", 0.1621, 0.6702, 0.7439], ["O", 0.6495, 0.693, 0.9144], ["O", 0.6884, 0.8512, 0.9642], ["O", 0.651, 0.0232, 0.6959], ["O", 0.6666, 0.3638, 0.6436], ["O", 0.6046, 0.8182, 0.8063], ["O", 0.4784, 0.48, 0.9628], ["Al", 0.9946, 0.659, 0.7291], ["O", 0.8597, 0.6849, 0.644], ["O", 0.1635, 0.3349, 0.6431], ["N", 0.4775, 0.8582, 0.7497], ["O", 0.3694, 0.5352, 0.9044], ["O", 0.6655, 0.2333, 0.7371], ["Al", 0.1635, 0.1433, 0.9465], ["O", 0.5307, 0.863, 0.9123], ["Al", 0.573, 0.8841, 0.6704], ["Al", 0.0446, 0.9512, 0.7704], ["Al", 0.8312, 0.4991, 0.6668], ["Ta", 0.5956, 0.2209, 0.839], ["O", 0.31, 0.6504, 0.6454], ["Al", 0.7229, 0.7569, 0.7906], ["Ta", 0.9624, 0.3107, 0.9393], ["O", 0.3482, 0.3646, 0.6861], ["O", 0.2373, 0.291, 0.8575], ["O", 0.3671, 0.5374, 0.7509], ["O", 0.1569, 0.0277, 0.6884], ["O", 0.4796, 0.9826, 0.6465], ["O", 0.9502, 0.7811, 0.9103], ["Al", 0.4958, 0.3215, 0.9468], ["Al", 0.6803, 0.1939, 0.6985], ["N", 0.8411, 0.1581, 0.9646], ["Al", 0.3374, 0.5011, 0.9436], ["Al", 0.9844, 0.1918, 0.7669], ["N", 0.995, 0.4935, 0.6456], ["N", 0.7701, 0.2023, 0.9133], ["O", 0.8407, 0.3469, 0.6881], ["N", 0.79, 0.1132, 0.7825]]}, "definitions": "The barrier for holes is the channel's valence edge less the insulator's, and that for electrons is the insulator's conduction edge less the channel's. By our own rule, the glass's valence edge passes over one filled level for every 20 anions, which in oxides usually puts it 0.2 to 0.7 eV under the highest, and with nitrogen can put it further. Its conduction edge passes over up to as many empty levels that are spread over fewer than ten atoms.", "run_times": ["r²SCAN and HSE06 on the channel's crystal (8 atoms): 8 s on 16 vCPUs (Intel Xeon).", "melt, quench and vibrations of the glass with PET-MAD, 6 runs (124 atoms): 1,447 to 2,969 s each on 4 vCPUs (AMD EPYC, Intel Xeon).", "r²SCAN relaxation of the glass in the DFT code, 6 runs (124 atoms): 141 to 266 s each on 16 vCPUs (AMD EPYC, Intel Xeon).", "levels of the glass in the DFT code, once with HSE06 and twice with dielectric-dependent PBE0, 6 runs (124 atoms): 169 to 271 s each on 16 vCPUs (AMD EPYC).", "melt and quench of the insulator on the channel with PET-MAD, 10 runs (290 atoms): 763 to 2,553 s each on 16 vCPUs (AMD EPYC, Intel Xeon).", "r²SCAN relaxation of the stack in the DFT code, 10 runs (386 atoms): 167 to 504 s each on 16 vCPUs (AMD EPYC, Intel Xeon)."]}